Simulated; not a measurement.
{"formula": "Mn2ZnAl", "space_group": "P4/mmm", "property": "Bader charges", "method": {"name": "r²SCAN, with Bader's analysis of the density", "program": "our DFT code", "known_error": "In our tests on over 100 crystals, our DFT code's and VASP's mean charges of an element differed by 0.01 e in the median, and by about 0.3 e at most, in perchlorates, where our DFT code's match a calculation with all the electrons."}, "notes": ["Sites are numbered by element in the order of the structure's list, and are given only where an element's atoms differ by 0.05 e or more.", "A range is over the atoms of one site, which the magnetic order or its distortion makes unlike.", "A Bader charge is not an oxidation state: in a salt it's usually smaller, and in an alloy it also counts how the atoms share the space.", "Our own script averages the atoms' charges, and gives any maximum of the density on a bond between two like atoms of a non-metal or metalloid to those atoms.", "Electrons between the atoms, as in an electride, count as an atom's unless the density has a maximum there.", "The remaining notes are on the crystal's structure and ground state.", "r²SCAN can give a metal moments that are too large, or that the real one lacks, and can choose the wrong order.", "r²SCAN's large moments on Mn made several metals' volumes over 5% too large in our tests."], "caution": "The crystal's structure or ground state is in some doubt; see the notes after the results.", "structure": {"cell": {"a": 3.949, "c": 3.62}, "sites": [["Mn", "2e", 0, 0.5, 0.5], ["Zn", "1a", 0, 0, 0], ["Al", "1c", 0.5, 0.5, 0]], "relaxed_in": "r²SCAN", "starting_structure": "a calculated one from the Alexandria database"}, "values": {"mean_charges_e": {"Mn": -0.02, "Zn": -0.52, "Al": 0.56}, "charges_of_unlike_sites_e": {"Zn": {"from": -0.6, "to": -0.44}}, "mean_basin_volumes_Å3": {"Mn": 14.4, "Zn": 15.4, "Al": 12.2}}, "ground_state": {"method": "r²SCAN", "program": "our DFT code", "energy_above_hull_meV_per_atom": 23, "magnetic_order": "antiferromagnetic"}, "repeats": [{"of": "Bader's analysis", "report": ["The program critic2 divided VASP's r²SCAN density of our DFT code's structure among the atoms by Bader's method.", "Bader charges, in e, as each element's mean: Mn −0.02, Zn −0.52 and Al +0.56.", "Where an element's atoms differ, their charges by site are: Zn −0.60 to −0.44."]}], "notes_on_the_results": {"notes": ["The remaining notes are on the crystal's structure and ground state.", "Against the structure on which the magnetic orders were first compared, the lowest one's relaxation strains the crystal by up to 2.6%."]}, "run_times": {"this_property": ["Our DFT code, r²SCAN single point with Bader charges (16 atoms, 10×10×10 k-mesh, spin-polarised): 45 s on 16 vCPUs (Intel Xeon)."]}}